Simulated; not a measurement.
{"material": "amorphous Sb₃₀Te₇₀", "family": "selector and phase-change alloys", "design": {"base": "Te", "second": "Sb", "second_percent": 30, "third": null, "third_percent": 0, "fourth": null, "fourth_percent": 0}, "nominal_atomic_percent": {"Sb": 30.0, "Te": 70.0}, "method": "A learned potential (a NEP) cooled 6 melts of about 100 atoms (starting temperature 1200 K) at 0.7 to 6.3 K/ps, under 0.3 GPa, and another, PET-MAD, annealed them. r²SCAN+rVV10 then relaxed each glass's atoms and volume at 0 K. The melts were cooled under a load, which was chosen to bring six trial glasses near their measured densities. So fast a quench leaves more disorder than a real glass has, and the composition may really crystallise or unmix. The cells were relaxed in r²SCAN+rVV10 at one k-point, without spin, first by VASP and then more tightly by our DFT code, which moved a cell's atoms by up to 1.61 Å. The density, the neighbours, the spectrum and HSE06's levels are our DFT code's, of the cells as it left them. The moduli, the formation energy and any dielectric constant are VASP's, of the cells as VASP had left them. A cell counts as relaxed if no force is over 0.15 eV/Å. A learned potential proposes how the ions follow a strain or a field, and directions in which it slides are pinned. That can leave one cell's modulus a fifth too high. The moduli are Voigt's averages, an upper bound. Neighbours are counted within 0.4 Å of the sum of their covalent radii but not across four-membered rings, and their means are over the atoms. The mean bond length averages each kind of bond's median. The formation energy is from the elements' crystals and molecules, whose runs had their own cutoff and k-meshes, with no correction. The electrons' responses are plain r²SCAN's. The spectrum is our DFT code's, of independent electrons on a 2×2×2 mesh, with the empty bands raised by HSE06's shift. Tauc's line is fitted where α is 100,000 to 400,000 per cm. The index is at 1550 nm, from that spectrum alone. The index leaves out the defects' absorption, below the Tauc gap or under 0.25 eV in r²SCAN. From that cut up to the foot of the range of Tauc's fit, or to 0.2 eV above the cut if that is higher, ε₂ is capped by a curve of Tauc's form, (1 − cut/E)², which is scaled to meet the spectrum there, so that ε₂ falls to zero with no step. That shape is a choice. The index's standard error holds the cut and the cap still. A nearly gapless cell's index can be a fifth from the others'. The gap between a cell's HSE06 levels is left out where its gap at Γ in r²SCAN+rVV10 is under 0.25 eV, as such a cell may have a lower state with spin.", "check_against_measurements": {"summary": "Against measurements on chalcogenide films and glasses, this method's mean error, and its root-mean-square error in a change, were: density 3% low and 4% (32 cases, and 1 with no value); Young's modulus 14% low and 20% (32 cases); index 7% high and 11% (18 cases); dielectric constant κ 4% high and 24% (8 cases, and 2 with no value); Tauc gap 22% low and 29% (27 cases). Over amorphous materials of all sorts, they were 1% high and 2% for 50 bond lengths, and 1% high and 13% for 53 coordination numbers. Between like materials the Tauc gap did no better than predicting no change. There were too few cases to judge dielectric constant κ. No formation energy or thermal conductivity was compared. The check didn't have the cap on the spectrum, or our DFT code's relaxation, spectra and levels, so the errors with those are untested.", "properties": {"density": {"bar": "met", "least_change_taken_as_resolved": "10%"}, "Young's modulus": {"bar": "missed, with an error in a change of 20%, against a bar of 13% and 44% for predicting no change", "least_change_taken_as_resolved": "22%"}, "refractive index": {"bar": "missed, with an error in a change of 11%, against a bar of 3.5% and 22% for predicting no change", "least_change_taken_as_resolved": "13%"}, "mean bond length": {"bar": "missed, with an error in a change of 2.7% among films, against a bar of 2% and 22% for predicting no change", "least_change_taken_as_resolved": "4%"}, "mean coordination number": {"bar": "missed, with an error in a change of 13% (15% among films), against a bar of 10% and 69% for predicting no change", "least_change_taken_as_resolved": "17%"}}, "failed": {"Tauc gap, between like materials": "an error in a change of 29%, against a bar of 9% and 24% for predicting no change"}}, "density_g_per_cm3": {"mean": 5.866, "standard_error": 0.009, "cells": 6}, "youngs_modulus_gpa": null, "refractive_index": {"mean": 4.956, "standard_error": 0.044, "cells": 6}, "tauc_gap_ev": {"mean": 0.675, "standard_error": 0.024, "cells": 6}, "mean_coordination": {"mean": 2.587, "standard_error": 0.048, "cells": 6}, "mean_bond_length_angstrom": {"mean": 2.884, "standard_error": 0.008, "cells": 6}, "formation_energy_ev_per_atom": {"mean": 0.023, "standard_error": 0.002, "cells": 6}, "reuss_lower_bound_on_youngs_modulus_gpa": null, "neighbours": {"Sb": {"Te": {"number": 3.317, "median_distance_angstrom": 2.894}}, "Te": {"Sb": {"number": 1.421, "median_distance_angstrom": 2.894}, "Te": {"number": 0.852, "median_distance_angstrom": 2.853}}}, "spectrum": {"note": "Near and below the gap it includes the defect states that so fast a quench leaves. There one cell's transition can dominate, and so coarse a mesh can exaggerate it.", "photon_energy_ev": [0.2, 0.7, 1.2, 1.7, 2.2, 2.7, 3.2, 3.7], "epsilon_2": [0.0, 4.538, 10.692, 19.505, 24.263, 22.763, 18.613, 13.998]}, "each_cells_hse06_gap_between_levels_at_gamma_ev": null, "hse06_shift_of_the_spectrum_ev": 0.258, "each_cells_refractive_index": [5.155, 4.906, 4.852, 4.973, 4.895, 4.952], "notes_on_the_results": {"why_null": "Values of each_cells_hse06_gap_between_levels_at_gamma_ev, youngs_modulus_gpa and reuss_lower_bound_on_youngs_modulus_gpa that aren't known to be sound are left out.", "remarks": ["5 of the 6 melts showed Bragg peaks at first, and ended amorphous only when cooled again, faster.", "Cell 1 gave no response to a field. As VASP had left it, its gap in r²SCAN is under 0.25 eV, which is too narrow for a finite field.", "Cell 2 gave no response to a field. As VASP had left it, its gap in r²SCAN is under 0.25 eV, which is too narrow for a finite field.", "Cell 3 gave no response to a field. As VASP had left it, its Born charges missed their sum rule by over 0.1 e an atom, as a stalled run's can, and it is left out.", "Cell 4 gave no response to a field. As VASP had left it, its gap in r²SCAN is under 0.25 eV, which is too narrow for a finite field.", "HSE06's highest filled and lowest empty levels at Γ may be a defect's.", "HSE06's shift is how much further apart it puts the six levels on each side of the gap, on average, than r²SCAN does.", "Tauc's line is fitted to the cells' mean r²SCAN spectrum of independent electrons, raised by HSE06's shift, where α is 100,000 to 400,000 cm⁻¹.", "The cells that have a spectrum have a mean density of 5.866 g/cm³.", "These cells' mean spectrum absorbs at the index's wavelength (α is about 30,000 cm⁻¹, before any cap), so that figure is the real part.", "The index depends on the place and the shape of its cut. With a linear ramp from 0.2 eV below the cut to 0.2 eV above it, in place of the cap, it would be 4.935."]}, "run_times": ["melt and quench on a learned NEP in LAMMPS, and an anneal on PET-MAD-S 1.6, 6 runs (100 atoms): 824 to 1,318 s each on 4 vCPUs (AMD EPYC).", "r²SCAN+rVV10 relaxation in our DFT code, 6 runs (100 atoms): 191 to 348 s each on 8 vCPUs (AMD EPYC, Intel Xeon).", "r²SCAN optical spectrum and HSE06 levels in our DFT code, 6 runs (100 atoms): 181 to 513 s each on 16 vCPUs (AMD EPYC, Intel Xeon)."]}